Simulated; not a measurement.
{"formula": "Zr3NbTe8", "space_group": "R-3m", "property": "optical response and colour of a metal", "method": {"name": "r²SCAN+rVV10", "program": "dft", "known_error": "In our tests on 21 metals, its reflectance near 633 nm missed the measured one by 4 percentage points in the median, but by 19 to 28 in copper, TiN and AuAl₂, and in an earlier test by 38 in VN."}, "notes": ["The spectrum is that of independent particles, without local fields or spin–orbit coupling. The free electrons' damping isn't calculated, but taken as 0.1 eV. The transitions between bands are smeared by 0.1 eV, and their lifetimes, which would smooth peaks and dips, are left out.", "A reflectance is a flat surface's at normal incidence, and the colour is that of its mirror reflection in daylight. They and ε are means over polarisations. The film is free-standing and has that mean ε, and the sunlight is AM1.5G. The sphere is far smaller than the wavelength, and a value for a range is a mean over photon energy. The dip is the lowest clear local minimum from 390 to 750 nm, and its place is only rough.", "Local fields would change ε most for light polarised perpendicular to its layers.", "The lowest plasmon is taken as the first energy at which ε₁ rises through zero with an ε₂ under 2, or under 5 if that zero is sharp. The strongest peak of energy loss can lie far higher. Over 8 eV ε₁ often grazes zero, so the plasmon can be many eV wide, and another zero could have counted. Its energy hasn't been tested against measurement."], "structure": {"cell": {"a": 7.784, "c": 21.048}, "sites": [["Zr", "9d", 0.5, 0, 0.5], ["Nb", "3b", 0, 0, 0.5], ["Te", "6c", 0, 0, 0.2533], ["Te", "18h", 0.1631, 0.8369, 0.5851]], "relaxed_in": "r²SCAN+rVV10", "starting_structure": "a calculated one from the Alexandria database"}, "values": {"unscreened_plasma_energy_of_free_electrons_eV": 2.38, "least_unscreened_plasma_energy_over_polarisations_eV": 0.85, "polarisation_of_plasmon_and_onset": "across c", "lowest_plasmon_eV": 17.1, "interband_onset_eV": null, "reflectance_percent": {"450 nm": 29, "550 nm": 25, "633 nm": 33, "650 nm": 36}, "permittivity_at_633_nm": {"ε1": 2.5, "ε2": 5.0}, "dip_in_reflectance": {"wavelength_nm": 520, "reflectance_percent": 25}, "interband_ε2": {"0.5 eV": 19, "0.75 eV": 11, "1 eV": 17, "1.25 eV": 14, "1.5 eV": 11, "2 eV": 4.7, "3 eV": 6.1, "5 eV": 9.2}, "colour_CIELAB": {"L*": 59, "a*": 8, "b*": -2, "C*": 8}, "sunlight_absorbed_by_an_opaque_piece_percent": 59, "daylight_through_a_10_nm_film_percent": 61, "width_of_hyperbolic_range_eV": 0.34, "absorption_of_a_small_sphere_in_water_um2_per_um3": {"400 to 700 nm": 17, "700 to 1350 nm": 8.4}, "mean_interband_ε2_from_800_to_2500_nm": 13}, "ground_state": {"method": "r²SCAN+rVV10", "program": "dft", "energy_above_hull_meV_per_atom": 44, "magnetic_order": "none"}, "notes_on_the_results": {"notes": ["The free electrons' plasma energy is 2.38 eV (2.9 across c and 0.8 along c). The plasmon is given for light polarised across c, where the crystal conducts best. That polarisation's ε₁ first rises through zero at 2.02 eV, but with an ε₂ of 4.9 that is too damped to count as a plasmon. With such a loss a zero counts only if its width is under a fifth of its energy, and this one's width is 0.78 eV. The lowest zero that is sharp, or has little loss, is the plasmon at 17.10 eV.", "Up to 8 eV, the mean ε₂ of the transitions between bands has local peaks of 17 at 1.0 eV and 11 at 4.3 eV. For light polarised across c, the ε₂ of the transitions between bands is already over 1 at 0.3 eV, the lowest energy that is looked at, so no onset is given. A clear window, in which it stays under 1 just above the plasmon, is looked for only where the plasmon lies under 5 eV.", "At 633 nm, by axis, ε is −0.79 + 5.1i across c and 9.1 + 4.6i along c. Depending on the polarisation, it reflects 35% across c and 29% along c, a contrast of 7 points by the unrounded values.", "Between 0.5 and 5 eV, a small sphere of it in water absorbs with its most prominent peak at 1.88 eV, where its cross-section for each volume is 24 μm² per μm³ and ε is −1.9 + 5.6i for the polarisation that absorbs most. By 5 eV that cross-section has risen further, to 52. The sphere's plasmon needs ε₁ near −3.5 and a small ε₂.", "From 0.36 eV to 0.70 eV the crystal is hyperbolic: ε₁ is negative for one polarisation and positive for another, and in both larger in size than ε₂. The loss matters least at 0.56 eV, where ε is −44 + 22i across c and 12 + 2.2i along c. Its lower end is set by the negative ε₁, and just beyond it ε is −109 + 115i across c. Its upper end is set by the negative ε₁, and just beyond it ε is −13 + 15i across c.", "The remaining notes are on the crystal's structure and ground state.", "The crystal's relaxation began in space group C2/m with 12 atoms in the primitive cell, and ended within 0.03 Å of the higher symmetry of space group R-3m."]}, "run_times": {"this_property": ["r²SCAN+rVV10 single point with independent-particle optics (12 atoms, 180 k-points, 209 bands, k·p interpolation between the k-points): 94 s on 16 vCPUs (AMD EPYC)."]}}